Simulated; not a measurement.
{"material": "amorphous Fe₃₉Co₃₁B₃₀", "nominal_atomic_percent": {"B": 30.0, "Co": 31.0, "Fe": 39.0}, "how_its_cells_were_made": "The learned potential PET-OMat-S 1.0 cooled 4 melts of about 99 atoms (starting temperature 2400 to 2700 K) at 66 to 74 K/ps, with its pressure corrected to DFT's, to 45% of their starting temperature, and then to 300 K in a few ps. VASP, in r²SCAN at one k-point, with collinear spin from a ferromagnetic start, then relaxed each glass's atoms and volume at 0 K. So fast a quench leaves more disorder than a real glass has, and the composition may really crystallise or unmix.", "cell": "Number 1 of 4. One cell's values scatter about the glass's.", "atoms_in_the_cell": {"B": 30, "Co": 30, "Fe": 38}, "structure": {"method": "A learned potential's quench, relaxed in r²SCAN by VASP.", "cubic_cell_side_angstrom": 9.767, "positions_angstrom": {"B": [[9.72, 1.38, 3.66], [3.83, 7.44, 7.66], [0.07, 3.21, 0.25], [3.15, 1.24, 3.59], [4.35, 6.27, 1.72], [1.26, 6.34, 0.75], [6.28, 3.63, 0.02], [6.99, 5.16, 0.27], [5.27, 2.64, 6.18], [7.63, 1.12, 1.25], [1.18, 8.7, 5.32], [7.85, 7.65, 1.55], [0.32, 7.98, 3.91], [7.95, 6.89, 7.21], [6.96, 9.35, 4.14], [0.59, 9.33, 1.03], [3.05, 1.4, 9.03], [3.11, 5.07, 5.39], [2.17, 8.62, 0.86], [8.8, 1.89, 9.47], [3.0, 4.45, 9.06], [0.45, 1.02, 6.72], [9.56, 6.67, 7.86], [7.01, 3.64, 3.19], [6.86, 0.22, 7.77], [6.0, 4.88, 3.95], [4.95, 7.78, 9.0], [1.64, 2.52, 6.2], [5.29, 8.95, 5.02], [9.09, 4.59, 5.13]], "Co": [[3.24, 5.58, 7.36], [2.84, 4.91, 1.27], [1.61, 0.93, 4.92], [0.03, 7.44, 1.85], [0.76, 7.92, 9.29], [7.09, 8.25, 5.92], [5.59, 7.3, 3.42], [6.66, 9.2, 2.03], [3.22, 9.12, 8.87], [3.42, 8.81, 3.99], [1.81, 4.61, 3.54], [1.19, 4.65, 6.11], [6.99, 8.11, 8.5], [8.27, 3.92, 8.99], [8.01, 7.64, 3.7], [4.04, 5.3, 3.57], [8.51, 6.47, 9.64], [1.99, 2.86, 0.27], [5.83, 2.01, 1.71], [9.73, 1.5, 1.47], [3.65, 3.03, 2.37], [0.33, 4.78, 1.48], [6.52, 0.93, 5.71], [3.01, 3.1, 4.82], [2.36, 1.02, 7.26], [5.01, 4.58, 5.75], [6.22, 3.65, 7.68], [9.02, 9.7, 5.07], [6.84, 1.81, 9.22], [9.45, 7.22, 5.8]], "Fe": [[3.2, 0.86, 1.37], [9.49, 2.55, 5.42], [0.55, 2.9, 7.9], [5.97, 6.14, 7.46], [5.28, 2.79, 4.05], [1.52, 9.43, 2.84], [5.54, 9.75, 0.04], [4.88, 5.22, 9.39], [5.2, 8.86, 7.16], [8.66, 4.88, 7.06], [8.86, 9.47, 2.62], [7.23, 3.44, 5.4], [7.77, 5.6, 2.28], [3.38, 3.24, 7.31], [2.07, 6.8, 4.85], [4.86, 1.34, 7.79], [1.54, 2.42, 2.86], [5.58, 4.54, 1.86], [7.26, 5.95, 5.23], [4.38, 2.83, 0.0], [8.44, 9.26, 0.16], [3.04, 8.88, 6.27], [9.06, 8.99, 7.45], [7.88, 3.27, 1.35], [0.78, 0.67, 8.95], [8.26, 1.69, 7.34], [2.37, 6.97, 2.47], [4.16, 8.39, 1.53], [4.1, 1.05, 5.51], [3.08, 6.81, 9.63], [6.12, 6.97, 0.75], [4.46, 6.92, 5.53], [1.01, 5.14, 8.82], [7.58, 1.57, 3.46], [1.66, 7.32, 7.23], [5.11, 0.43, 3.3], [9.74, 5.9, 3.76], [9.12, 3.52, 3.34]]}}, "density": {"method": "The volume that VASP's r²SCAN gave after the learned potential's quench.", "known_error": "Against 31 measured amorphous metals it was 3% high on average, and its root-mean-square error in a change was 9%.", "g_per_cm3": 7.51}}